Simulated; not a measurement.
{"formula": "C20H36N2O4", "space_group": "P-1", "property": "effective masses", "method": {"name": "r²SCAN+rVV10 without spin–orbit coupling or phonons, as the bare bands' conductivity masses, averaged over each edge's carriers at 300 K", "program": "The DFT code and BoltzTraP2 26.3.1"}, "notes": ["A carrier's mass is the harmonic mean over directions.", "The distance to the next band is the least at one k-point, among the states within 0.1 eV of the edge.", "A density-of-states mass gives the effective density of states at 300 K, and can lie under the conductivity mass where a band isn't parabolic.", "Values are capped at 50 mₑ. A heavier mass is only rough, and the interpolation's noise can make it far too light.", "Coordinates of k are in the reciprocal axes of the conventional cell.", "The remaining notes are on the crystal's structure and ground state.", "In a crystal of molecules, the gap in r²SCAN+rVV10 was typically 35 to 45% narrower than by G₀W₀ in our tests."], "structure": {"cell": {"a": 5.375, "b": 6.777, "c": 14.37, "alpha": 83.85, "beta": 82.87, "gamma": 75.92}, "sites": [["C", "2i", 0.0177, 0.2374, 0.1996], ["C", "2i", 0.0354, 0.7979, 0.5172], ["C", "2i", 0.0227, 0.011, 0.2157], ["C", "2i", 0.1692, 0.0886, 0.5302], ["C", "2i", 0.1811, 0.6453, 0.8654], ["C", "2i", 0.1822, 0.419, 0.8805], ["C", "2i", 0.2378, 0.6663, 0.2876], ["C", "2i", 0.2459, 0.8895, 0.2694], ["C", "2i", 0.3744, 0.2962, 0.9466], ["C", "2i", 0.4421, 0.5359, 0.3447], ["H", "2i", -0.0185, 0.3051, 0.2674], ["H", "2i", -0.0122, 0.4037, 0.9085], ["H", "2i", 0.0675, 0.6341, 0.5327], ["H", "2i", 0.0355, 0.9477, 0.1476], ["H", "2i", 0.0503, 0.649, 0.3228], ["H", "2i", 0.1608, 1.0091, 0.7462], ["H", "2i", 0.1421, 0.7123, 0.9335], ["H", "2i", 0.2099, 0.2554, 0.1698], ["H", "2i", 0.2201, 0.3539, 0.8122], ["H", "2i", 0.2424, 0.9557, 0.3359], ["H", "2i", 0.2549, 0.5952, 0.2215], ["H", "2i", 0.3041, 0.1608, 0.5558], ["H", "2i", 0.3378, 0.3557, 0.0159], ["H", "2i", 0.3732, 0.6643, 0.8361], ["H", "2i", 0.3647, 0.1359, 0.956], ["H", "2i", 0.4288, 0.9031, 0.2294], ["H", "2i", 0.431, 0.7416, 0.6058], ["H", "2i", 0.4277, 0.6988, 0.0805], ["O", "2i", 0.3943, 0.4019, 0.6228], ["O", "2i", 0.4258, 0.3427, 0.3561], ["N", "2i", 0.2031, 0.8869, 0.547]], "relaxed_in": "r²SCAN+rVV10", "starting_structure": "a measured one from the Crystallography Open Database"}, "values": {"electron_mass_mₑ": 8.1, "electron_masses_by_direction_mₑ": {"along a": 2.7, "at 5° from the normal to the ac plane": "over 50", "normal to the ab plane": "over 50"}, "electron_density_of_states_mass_mₑ": 8.8, "effective_density_of_conduction_states_at_300_K_per_cm3": 6.6e+20, "conduction_bottom_at": "zone-boundary point k = (0, 0.5, 0)", "distance_to_the_next_conduction_band_eV": 1.0, "hole_mass_mₑ": 31, "hole_masses_by_direction_mₑ": {"at 15° from b": 11, "at 16° from the normal to the bc plane": "over 50", "normal to the ab plane": "over 50"}, "hole_density_of_states_mass_mₑ": 17, "effective_density_of_valence_states_at_300_K_per_cm3": 1.7e+21, "valence_top_at": "zone-boundary point k = (0.5, 0, 0)", "distance_to_the_next_valence_band_eV": 0.01}, "ground_state": {"method": "r²SCAN+rVV10", "program": "dft", "energy_above_hull_meV_per_atom": 97, "magnetic_order": "none"}, "notes_on_the_results": {"notes": ["Electrons, whose edge lies at the zone-boundary point k = (0, 0.5, 0): 2.72 mₑ along a, 600 at 5° from the normal to the ac plane and 35000 normal to the ab plane, with a harmonic mean of 8.11. Their density-of-states mass, with all bands and valleys, is 8.84 mₑ. At the edge's own wavevector, the next band lies 1.31 eV higher. Among the states within 0.1 eV of the edge, that vertical distance falls to about 1.00 eV.", "Holes, whose edge lies at the zone-boundary point k = (0.5, 0, 0): 11.3 mₑ at 15° from b, 110 at 16° from the normal to the bc plane and 3900 normal to the ab plane, with a harmonic mean of 30.6. Their density-of-states mass, with all bands and valleys, is 16.8 mₑ. At the edge's own wavevector, the next band lies 0.08 eV lower. Among the states within 0.1 eV of the edge, that vertical distance falls to about 0.01 eV.", "The remaining notes are on the crystal's structure and ground state.", "Its volume ends 9% smaller than in the measured structure from which it began. The calculation leaves out thermal and zero-point expansion."], "on_the_method": {"known_error": "We have no test on crystals of molecules or on bands as narrow as its electrons' and holes', whose masses depend strongly on the functional, and whose real carriers often hop as small polarons."}}, "run_times": {"this_property": ["r²SCAN+rVV10 single point with band energies, 5 runs (62 atoms, 24 k-points): from 7 s (bands at 1 k-point) to 33 s (bands at 320 k-points) on 16 vCPUs (AMD EPYC), summing to 1.9 min.", "BoltzTraP2, band interpolation and Boltzmann transport (62 atoms, 4 bands, 250 irreducible k-points): 3 s on 4 vCPUs (AMD EPYC).", "Together these used 30 vCPU-minutes."]}}